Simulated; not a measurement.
{"formula": "Hf2MoSb", "space_group": "P4/mmm", "property": "optical response and colour of a metal", "method": {"name": "r²SCAN", "program": "dft", "known_error": "In our tests on 21 metals, its reflectance near 633 nm missed the measured one by 4 percentage points in the median, but by 19 to 28 in copper, TiN and AuAl₂, and in an earlier test by 38 in VN."}, "notes": ["The spectrum is that of independent particles, without local fields or spin–orbit coupling. The free electrons' damping isn't calculated, but taken as 0.1 eV. The transitions between bands are smeared by 0.1 eV, and their lifetimes, which would smooth peaks and dips, are left out.", "A reflectance is a flat surface's at normal incidence, and the colour is that of its mirror reflection in daylight. They and ε are means over polarisations. The film is free-standing and has that mean ε, and the sunlight is AM1.5G. The sphere is far smaller than the wavelength, and a value for a range is a mean over photon energy. The dip is the lowest clear local minimum from 390 to 750 nm, and its place is only rough.", "These are the figures of the magnetic order that is given, and can change much with that order. The plasma energy and colour can be far off if the moments are false.", "The lowest plasmon is taken as the first energy at which ε₁ rises through zero with an ε₂ under 2, or under 5 if that zero is sharp. The strongest peak of energy loss can lie far higher. Over 8 eV ε₁ often grazes zero, so the plasmon can be many eV wide, and another zero could have counted. Its energy hasn't been tested against measurement."], "caution": "The crystal's structure or ground state is in some doubt; see the notes after the results.", "values": {"unscreened_plasma_energy_of_free_electrons_eV": 4.46, "least_unscreened_plasma_energy_over_polarisations_eV": 3.92, "polarisation_of_plasmon_and_onset": "along c", "lowest_plasmon_eV": 14.14, "interband_onset_eV": null, "reflectance_percent": {"450 nm": 51, "550 nm": 51, "633 nm": 50, "650 nm": 50}, "permittivity_at_633_nm": {"ε1": 9.6, "ε2": 20}, "dip_in_reflectance": {"wavelength_nm": 400, "reflectance_percent": 47}, "interband_ε2": {"0.5 eV": 23, "0.75 eV": 18, "1 eV": 23, "1.25 eV": 29, "1.5 eV": 22, "2 eV": 20, "3 eV": 17, "5 eV": 10}, "colour_CIELAB": {"L*": 77, "a*": -2, "b*": 1, "C*": 2}, "sunlight_absorbed_by_an_opaque_piece_percent": 47, "daylight_through_a_10_nm_film_percent": 20, "width_of_hyperbolic_range_eV": 0.0, "absorption_of_a_small_sphere_in_water_um2_per_um3": {"400 to 700 nm": 10, "700 to 1350 nm": 4.8}, "mean_interband_ε2_from_800_to_2500_nm": 23}, "structure": {"cell": {"a": 3.598, "c": 6.122}, "sites": [["Hf", "2g", 0, 0, 0.2399], ["Mo", "1c", 0.5, 0.5, 0], ["Sb", "1d", 0.5, 0.5, 0.5]], "relaxed_in": "r²SCAN", "starting_structure": "a calculated one from the Alexandria database"}, "ground_state": {"method": "r²SCAN", "program": "dft", "energy_above_hull_meV_per_atom": 80, "magnetic_order": "ferromagnetic", "kind_of_order_is_decided_in_this_method": false}, "notes_on_the_results": {"notes": ["The free electrons' plasma energy is 4.46 eV (3.9 across c and 5.4 along c). The plasmon is given for light polarised along c, where the crystal conducts best. That polarisation's ε₁ first rises through zero at 0.89 eV, but with an ε₂ of 22 that is too damped to count as a plasmon. The lowest zero that is sharp, or has little loss, is the plasmon at 14.14 eV.", "Up to 8 eV, the mean ε₂ of the transitions between bands has local peaks of 29 at 1.2 eV, 24 at 2.4 eV and 22 at 3.7 eV. For light polarised along c, the ε₂ of the transitions between bands is already over 1 at 0.3 eV, the lowest energy that is looked at, so no onset is given. A clear window, in which it stays under 1 just above the plasmon, is looked for only where the plasmon lies under 5 eV.", "At 633 nm, depending on the polarisation, it reflects 48% across c and 54% along c, a contrast of 7 points by the unrounded values.", "The absorption of a small sphere of it in water has no strong, clear peak between 0.5 and 5 eV, but rises to 50 μm² per μm³ by 5 eV. The sphere's plasmon needs ε₁ near −3.5 and a small ε₂.", "From 0.74 eV to 0.89 eV, ε₁ is negative for one polarisation and positive for another. But to count as hyperbolic it has to be larger in size than ε₂ in both, and no such range is 0.05 eV wide. Within that stretch it comes nearest at 0.82 eV, where ε is 6.1 + 22i across c and −6.6 + 21i along c.", "The remaining notes are on the crystal's structure and ground state.", "The magnetic order is undecided, since the lowest states are too close to rank with confidence. DFT often gives a metal weak moments that the real one lacks, so this one's may not be real."]}, "run_times": {"this_property": ["r²SCAN single point with independent-particle optics (4 atoms, 2,700 k-points, 1,350-point k-mesh for the optics, 81 bands, k·p interpolation between the k-points, spin-polarised): 3.1 min on 4 vCPUs (Intel Xeon)."]}}